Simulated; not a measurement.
{"formula": "Sr2Cu6Sb5", "space_group": "I4/mmm", "property": "electric field gradients and quadrupole couplings", "method": {"name": "r²SCAN", "program": "dft", "known_error": "In our tests on 74 crystals, 83 quadrupole couplings of various elements lay typically 10% from the measured ones, and within 25% four times in five, though small ones can be far off."}, "notes": ["The gradients are for atoms at rest. Vzz is the tensor's principal value of largest size. A coupling is the size of eQVzz/h, for the isotope's tabulated quadrupole moment Q (Stone, IAEA, INDC(NDS)-0833, 2021). A site's number counts its element's sites in the structure's order.", "Spin–orbit coupling is left out, which can move the gradients at and beside Sb. In our tests it moved some heavy elements' by next to nothing, and Bi's in Bi₂Se₃ by over half."], "values": {"sites": {"Sr": {"Vzz_1e21_V_per_m2": 0.15, "asymmetry": 0.0, "isotope": "87Sr", "quadrupole_coupling_size_MHz": 1.09, "highest_NQR_line_MHz": 0.182}, "Cu1": {"Vzz_1e21_V_per_m2": -0.9, "asymmetry": 0.0, "Vzz_axis": "along c", "isotope": "63Cu", "quadrupole_coupling_size_MHz": 4.79, "highest_NQR_line_MHz": 2.39}, "Cu2": {"Vzz_1e21_V_per_m2": -1.03, "asymmetry": 0.71, "Vzz_axis": "along c (towards a neighbouring Cu)", "isotope": "63Cu", "quadrupole_coupling_size_MHz": 5.49, "highest_NQR_line_MHz": 2.97}, "Sb1": {"Vzz_1e21_V_per_m2": -1.71, "asymmetry": 0.0, "isotope": "121Sb", "quadrupole_coupling_size_MHz": 22.4, "highest_NQR_line_MHz": 6.72}, "Sb2": {"Vzz_1e21_V_per_m2": 27.9, "asymmetry": 0.0, "isotope": "121Sb", "quadrupole_coupling_size_MHz": 366, "highest_NQR_line_MHz": 110}, "Sb3": {"Vzz_1e21_V_per_m2": 30.1, "asymmetry": 0.0, "isotope": "121Sb", "quadrupole_coupling_size_MHz": 395, "highest_NQR_line_MHz": 118}}}, "structure": {"cell": {"a": 4.529, "c": 27.531}, "sites": [["Sr", "4e", 0, 0, 0.1455], ["Cu", "4d", 0, 0.5, 0.25], ["Cu", "8g", 0, 0.5, 0.0492], ["Sb", "2a", 0, 0, 0], ["Sb", "4e", 0, 0, 0.2982], ["Sb", "4e", 0, 0, 0.4036]], "relaxed_in": "r²SCAN", "starting_structure": "a guess, made by putting other elements into another crystal's structure, and relaxing or resizing it with learned potentials"}, "ground_state": {"method": "r²SCAN", "program": "dft", "energy_above_hull_meV_per_atom": 62, "magnetic_order": "none"}, "notes_on_the_results": {"notes": ["By Löwdin's projections, Cu1's d orbitals hold 9.79 electrons, and dxy + dx²−y² − (dxz + dyz)/2 − dz² is 0.00, with z along the axis of Vzz; Cu2's d orbitals hold 9.80 electrons, and dxy + dx²−y² − (dxz + dyz)/2 − dz² is 0.00, with z along the axis of Vzz. These counts move charge from anions to cations, so they compare only between sites with like neighbours, and to about 0.03 electron. A positive imbalance makes Vzz more positive, but uneven p orbitals, which aren't counted, often outweigh it.", "At Sr, Sb1, Sb2 and Sb3, a coarser mesh of k-points may change the gradient by up to a quarter, or by 0.04 × 10²¹ V/m² where it is small."]}, "run_times": {"this_property": ["r²SCAN single point with electric field gradients (13 atoms, 675 k-points): 18 s on 16 vCPUs (Intel Xeon).", "r²SCAN single point with electric field gradients (13 atoms, 324 k-points): 47 s on 4 vCPUs (Intel Xeon).", "r²SCAN single point (13 atoms, 324 k-points): 72 s on 4 vCPUs (Intel Xeon).", "Together these used 13 vCPU-minutes."]}}